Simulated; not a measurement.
{"formula": "SrIr6SiSb3", "space_group": "P-6m2", "property": "optical response and colour of a metal", "method": {"name": "r²SCAN", "program": "dft", "known_error": "In our tests on 21 metals, its reflectance near 633 nm missed the measured one by 4 percentage points in the median, but by 19 to 28 in copper, TiN and AuAl₂, and in an earlier test by 38 in VN."}, "notes": ["The spectrum is that of independent particles, without local fields or spin–orbit coupling. The free electrons' damping isn't calculated, but taken as 0.1 eV. The transitions between bands are smeared by 0.1 eV, and their lifetimes, which would smooth peaks and dips, are left out.", "A reflectance is a flat surface's at normal incidence, and the colour is that of its mirror reflection in daylight. They and ε are means over polarisations. The film is free-standing and has that mean ε, and the sunlight is AM1.5G. The sphere is far smaller than the wavelength, and a value for a range is a mean over photon energy.", "The lowest plasmon is taken as the first energy at which ε₁ rises through zero with an ε₂ under 2, or under 5 if that zero is sharp. The strongest peak of energy loss can lie far higher. Over 8 eV ε₁ often grazes zero, so the plasmon can be many eV wide, and another zero could have counted. Its energy hasn't been tested against measurement."], "structure": {"cell": {"a": 7.478, "c": 4.003}, "sites": [["Sr", "1a", 0, 0, 0], ["Ir", "3j", 0.5212, 0.4788, 0], ["Ir", "3k", 0.2103, 0.7897, 0.5], ["Si", "1c", "1/3", "2/3", 0], ["Sb", "3k", 0.809, 0.191, 0.5]], "relaxed_in": "r²SCAN", "starting_structure": "a calculated one from the Open Quantum Materials Database"}, "values": {"unscreened_plasma_energy_of_free_electrons_eV": 2.99, "least_unscreened_plasma_energy_over_polarisations_eV": 2.87, "polarisation_of_plasmon_and_onset": "none, as they are those of the mean ε", "lowest_plasmon_eV": 19.22, "interband_onset_eV": null, "reflectance_percent": {"450 nm": 52, "550 nm": 49, "633 nm": 49, "650 nm": 49}, "permittivity_at_633_nm": {"ε1": 11, "ε2": 21}, "interband_ε2": {"0.5 eV": 41, "0.75 eV": 32, "1 eV": 22, "1.25 eV": 17, "1.5 eV": 17, "2 eV": 21, "3 eV": 18, "5 eV": 10}, "colour_CIELAB": {"L*": 76, "a*": 2, "b*": -2, "C*": 3}, "sunlight_absorbed_by_an_opaque_piece_percent": 50, "daylight_through_a_10_nm_film_percent": 22, "width_of_hyperbolic_range_eV": 0.0, "absorption_of_a_small_sphere_in_water_um2_per_um3": {"400 to 700 nm": 10, "700 to 1350 nm": 5.1}, "mean_interband_ε2_from_800_to_2500_nm": 24}, "ground_state": {"method": "r²SCAN", "program": "dft", "energy_above_hull_meV_per_atom": 102, "magnetic_order": "none"}, "notes_on_the_results": {"notes": ["The free electrons' plasma energy is 2.99 eV (3.0 across c and 2.9 along c). The mean ε₁ first rises through zero at 0.64 eV, but with an ε₂ of 36 that is too damped to count as a plasmon. The lowest zero that is sharp, or has little loss, is the plasmon at 19.22 eV.", "Up to 8 eV, the mean ε₂ of the transitions between bands has a local peak of 21 at 2.7 eV. It is already over 1 at 0.3 eV, the lowest energy that is looked at, so no onset is given. A clear window, in which it stays under 1 just above the plasmon, is looked for only where the plasmon lies under 5 eV.", "The absorption of a small sphere of it in water has no strong, clear peak between 0.5 and 5 eV, but rises to 48 μm² per μm³ by 5 eV. The sphere's plasmon needs ε₁ near −3.5 and a small ε₂.", "From 3.33 eV to 3.91 eV, ε₁ is negative for one polarisation and positive for another, and that is the widest of several such stretches. But to count as hyperbolic it has to be larger in size than ε₂ in both, and no such range is 0.05 eV wide. Within that stretch it comes nearest at 3.48 eV, where ε is −0.45 + 13i across c and 1.6 + 12i along c."]}, "run_times": {"this_property": ["r²SCAN single point with independent-particle optics (11 atoms, 396 k-points, 176 bands, k·p interpolation between the k-points): 4.5 min on 4 vCPUs (Intel Xeon)."]}}